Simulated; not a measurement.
{"formula": "CaCo2O4", "space_group": "Pnma", "property": "point defect", "of": {"defect": "interstitial O"}, "method": {"name": "HSE06 supercell at one k-point, with the atoms held where r²SCAN left them after a search in PBEsol, and corrected for its size", "program": "VASP 6.6.1, with our DFT code for the band gap and the permittivities, and pydefect 0.10.1 for the correction"}, "notes": ["Charges from 0 to −2 were calculated, in a supercell of 112 atoms whose images lie 10.5 Å apart. There, at one mean-value k-point, away from Γ, VASP relaxed twelve defect structures with PBEsol, and then, with r²SCAN, the best at each charge that the defect held. A relaxation stops, often at its first step in the second functional, once it is predicted to gain under 4 meV more in the first or 8 meV in the second, and that gain is counted. One that runs out of steps may have up to 50 meV left. The size correction (after Kumagai and Oba) uses a static permittivity of 11.4 to 11.6 by axis.", "VASP then ran HSE06 on one of the defect's structures and on the perfect cell, with the atoms held. Those are the states that were stable in r²SCAN or might become so, and the hybrid hasn't tested any other charge. The valence-band top is the perfect cell's highest level, moved by r²SCAN's step from its k-point to the true top, and the gap of 3.6 eV is HSE06's by our DFT code.", "Only its likeliest places were calculated, so a lower one may have been missed. Only the nearest neighbours are listed, so longer bonds may be left out. The host's Co may turn high-spin beside a defect, which wasn't sought, so lower states may have been missed.", "HSE06 may make the gap of a non-magnetic compound of Co far too wide, as it does pyrite's by over 1 eV, so levels may lie nearer one edge or both than is given.", "The remaining notes are on the crystal's structure and ground state.", "A real form can lie above another if it is made at high pressure or temperature. DFT can also misrank two forms, as r²SCAN puts rutile above anatase, and hcp Co above bcc.", "The gap in r²SCAN is typically 20 to 30% too narrow, by our tests."], "caution": "Some of these results are doubtful; see the notes after them.", "structure": {"cell": {"a": 8.763, "b": 2.899, "c": 10.244}, "sites": [["Ca", "4c", 0.2385, 0.25, 0.1638], ["Co", "4c", 0.056, 0.25, 0.3883], ["Co", "4c", 0.0844, 0.25, 0.9024], ["O", "4c", 0.0804, 0.25, 0.5719], ["O", "4c", 0.3026, 0.25, 0.8453], ["O", "4c", 0.3862, 0.25, 0.5235], ["O", "4c", 0.4681, 0.25, 0.288]], "relaxed_in": "r²SCAN", "starting_structure": "a calculated one from the Materials Project"}, "values": {"host_band_gap_eV": 3.56, "stable_charges": [0], "further_charges_may_be_stable": true, "transition_levels": []}, "ground_state": {"method": "r²SCAN", "program": "our DFT code", "energy_above_hull_meV_per_atom": 34, "magnetic_order": "none"}, "notes_on_the_results": {"notes": ["The defect is neutral at every Fermi level, with no level found in the gap. No positive state was found to be stable in the gap. No negative state was found to be stable in the gap.", "Counting from the valence-band top, the study from r²SCAN's energies, in the same gap, has no level in the gap.", "At a charge of 0, it has 1 O at 1.39 Å, and one O atom has moved 0.8 Å away from it.", "At a charge of 0, HSE06 leaves a force of 1.1 eV/Å, net of any in the perfect cell, on an atom, so that state might gain up to some tenths of an eV by relaxing.", "No run was made at a positive charge, since the search stops where PBEsol shows no level of the defect's own for more holes, so such a state isn't ruled out.", "The remaining notes are on the crystal's structure and ground state.", "The crystal lies 34 meV per atom above another structure of this formula, one from the Materials Project in space group Pmmn."], "on_the_method": {"known_error": "This sort of defect wasn't checked systematically, but donors' levels deeper than 0.1 eV were 0.3 eV from measured ones on average, and anion vacancies' 0.5 eV."}}, "run_times": {"this_property": ["Our DFT code, r²SCAN single point (28 atoms, 40 k-points): 13 s on 4 vCPUs (AMD EPYC).", "Our DFT code, HSE06 single point with band energies (28 atoms, 81 k-points, bands at 4 k-points): 5.1 min on 16 vCPUs (AMD EPYC).", "Our DFT code, r²SCAN single point with band energies (28 atoms, 108 k-points, bands at 4 k-points): 30 s on 4 vCPUs (AMD EPYC).", "Our DFT code, r²SCAN DFPT Γ-point phonons, permittivity and Born charges with their ground state (28 atoms, 108 k-points, further k-points of its own for the field's response): 1.9 min on 16 vCPUs (AMD EPYC).", "pydefect, finite-size charge corrections, 6 runs: 2 to 3 s each on 4 vCPUs (AMD EPYC), summing to 16 s.", "Its runs, timed or not, include those on the perfect crystal, and the semilocal search for the defect's structures."]}}